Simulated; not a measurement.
{"formula": "NaGaBr3", "space_group": "P2_1/m", "property": "electric field gradients and quadrupole couplings", "method": {"name": "r²SCAN+rVV10", "program": "dft", "known_error": "In our tests on 74 crystals, 83 quadrupole couplings of various elements lay typically 10% from the measured ones, and within 25% four times in five, though small ones can be far off."}, "notes": ["The gradients are for atoms at rest. Vzz is the tensor's principal value of largest size. A coupling is the size of eQVzz/h, for the isotope's tabulated quadrupole moment Q (Stone, IAEA, INDC(NDS)-0833, 2021). A site's number counts its element's sites in the structure's order.", "The remaining notes are on the crystal's structure and ground state.", "The gap of a halide in r²SCAN+rVV10 is typically 25 to 35% too narrow, by our tests."], "caution": "Some of these results are doubtful; see the notes after them.", "structure": {"cell": {"a": 6.67, "b": 10.898, "c": 8.281, "beta": 90.97}, "sites": [["Na", "2a", 0, 0, 0], ["Na", "2d", 0.5, 0, 0.5], ["Ga", "2e", 0.0321, 0.25, 0.5355], ["Ga", "2e", 0.148, 0.25, 0.2604], ["Br", "2e", 0.6778, 0.25, 0.5756], ["Br", "2e", 0.8716, 0.25, 0.0699], ["Br", "4f", 0.1582, 0.0758, 0.6849], ["Br", "4f", 0.3516, 0.0797, 0.1814]], "relaxed_in": "r²SCAN+rVV10", "starting_structure": "a guess, made by putting other elements into another crystal's structure, and relaxing or resizing it with learned potentials"}, "values": {"sites": {"Na1": {"Vzz_1e21_V_per_m2": 0.3, "asymmetry": 0.67, "isotope": "23Na", "quadrupole_coupling_size_MHz": 0.749, "highest_NQR_line_MHz": 0.402}, "Na2": {"Vzz_1e21_V_per_m2": 0.37, "asymmetry": 0.99, "isotope": "23Na", "quadrupole_coupling_size_MHz": 0.942, "highest_NQR_line_MHz": 0.542}, "Ga1": {"Vzz_1e21_V_per_m2": -9.14, "asymmetry": 0.11, "isotope": "69Ga", "quadrupole_coupling_size_MHz": 37.8, "highest_NQR_line_MHz": 18.9}, "Ga2": {"Vzz_1e21_V_per_m2": -9.23, "asymmetry": 0.04, "isotope": "69Ga", "quadrupole_coupling_size_MHz": 38.2, "highest_NQR_line_MHz": 19.1}, "Br1": {"Vzz_1e21_V_per_m2": 33.0, "asymmetry": 0.24, "Vzz_axis": "towards a neighbouring Ga", "isotope": "79Br", "quadrupole_coupling_size_MHz": 246, "highest_NQR_line_MHz": 124}, "Br2": {"Vzz_1e21_V_per_m2": 30.0, "asymmetry": 0.39, "Vzz_axis": "towards a neighbouring Ga", "isotope": "79Br", "quadrupole_coupling_size_MHz": 224, "highest_NQR_line_MHz": 115}, "Br3": {"Vzz_1e21_V_per_m2": 30.5, "asymmetry": 0.3, "Vzz_axis": "towards a neighbouring Ga", "isotope": "79Br", "quadrupole_coupling_size_MHz": 227, "highest_NQR_line_MHz": 115}, "Br4": {"Vzz_1e21_V_per_m2": 30.8, "asymmetry": 0.33, "Vzz_axis": "towards a neighbouring Ga", "isotope": "79Br", "quadrupole_coupling_size_MHz": 230, "highest_NQR_line_MHz": 117}}}, "ground_state": {"method": "r²SCAN+rVV10", "program": "dft", "energy_above_hull_meV_per_atom": 0, "magnetic_order": "none"}, "notes_on_the_results": {"notes": ["By Löwdin's projections, Br1's p orbital along the axis of Vzz holds 1.59 electrons, and the two across it 1.92 each on average; Br3's p orbital along the axis of Vzz holds 1.61 electrons, and the two across it 1.91 each on average; Br4's p orbital along the axis of Vzz holds 1.60 electrons, and the two across it 1.91 each on average. These counts move charge from anions to cations, so they compare only between sites with like neighbours, and to about 0.03 electron. In our tests such counts followed large changes of a gradient, but not always those of about 10%.", "Where the asymmetry is near 1, Vzz's sign and axis say little."]}, "run_times": {"this_property": ["r²SCAN+rVV10 single point with electric field gradients (20 atoms, 72 k-points): 19 s on 16 vCPUs (Intel Xeon).", "r²SCAN+rVV10 single point (20 atoms, 72 k-points): 37 s on 16 vCPUs (Intel Xeon).", "Together these used 15 vCPU-minutes."]}}